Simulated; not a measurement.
{"formula": "C6H8Cl2N2Pd", "space_group": "P2/c", "property": "relaxed structure and formation energy", "method": {"name": "r²SCAN+rVV10", "program": "dft", "known_error": "On molecular and organic crystals with hydrogen in our tests, none with a Hubbard U, it put 14 formation energies 0.1 eV per atom below their measured enthalpies, and made volumes 5% too small, on average. Its competing phases and elements may have used any of our builds. Put on one zero, their energies agreed within 0.13 meV per atom in nine of ten, but about one magnetic run in fifty ended in another state."}, "notes": ["The hull is built from a list of measured and predicted phases of these elements, in the same method. Most of those were relaxed by a learned potential and then loosely by DFT, which in a few left the potential's cell as it was.", "In our tests the cohesive energies of 22 transition metals missed by 0.4 eV per atom on average, and a compound carries its elements' errors in proportion.", "The formation energy leaves out zero-point energy, which matters with so much hydrogen, and in our tests those of compounds rich in N–H bonds lay 0.06 to 0.19 eV per atom below their measured enthalpies.", "The cohesive energy is relative to free atoms, and not to free molecules.", "An organic compound can lie far above the hull and still keep, since its bonds change only over high barriers.", "The groups are judged by their atoms' distances, and leave out bonds to metals.", "A label such as H1 counts that element's sites, in the structure's order.", "The formation energy is relative to N₂ molecules, H₂ molecules, fcc Pd (ferromagnetic in r²SCAN+rVV10, unlike the real metal; the moments lower that metal by about 10 meV per Pd atom), graphite and Cl₂ molecules.", "Our list of phases has no other structure of this formula, so none was compared."], "caution": "Some of these results are doubtful; see the notes after them.", "structure": {"cell": {"a": 6.931, "b": 10.367, "c": 6.566, "beta": 116.03}, "sites": [["N", "4g", 0.215, 0.1457, 0.313], ["H", "4g", 0.1943, 0.4081, 0.8129], ["H", "4g", 0.2763, 0.1376, 0.1965], ["H", "4g", 0.34, 0.1366, 0.4712], ["H", "4g", 0.3947, 0.3833, 0.3791], ["Pd", "2e", 0, 0.0002, 0.25], ["C", "4g", 0.1098, 0.2697, 0.2854], ["C", "4g", 0.1106, 0.5006, 0.2867], ["C", "4g", 0.2221, 0.3851, 0.3231], ["Cl", "4g", 0.2707, 0.1528, 0.8419]], "relaxed_in": "r²SCAN+rVV10", "before_relaxation": {"source": "a measured one from the Crystallography Open Database", "space_group": "P2/c", "cell": {"a": 7.073, "b": 10.408, "c": 6.702, "beta": 116.68}, "sites": [["N", "4g", 0.2135, 0.1456, 0.3224], ["H", "4g", 0.1839, 0.424, 0.8147], ["H", "4g", 0.2782, 0.1396, 0.2338], ["H", "4g", 0.3126, 0.1387, 0.4651], ["H", "4g", 0.3655, 0.3843, 0.3831], ["Pd", "2e", 0, 0.0011, 0.25], ["C", "4g", 0.108, 0.2697, 0.2887], ["C", "4g", 0.1111, 0.4986, 0.2896], ["C", "4g", 0.2193, 0.3847, 0.3294], ["Cl", "4g", 0.2671, 0.1503, 0.8504]]}}, "values": {"formation_energy_eV_per_atom": -0.24, "energy_above_hull_meV_per_atom": 206, "cohesive_energy_eV_per_atom": 4.53, "band_gap_eV": 1.54, "gap_is_direct": false, "least_direct_gap_eV": 1.63, "density_g_per_cm3": 2.24, "volume_Å3_per_atom": 11.16, "magnetic_order": "none", "covalent_groups_of_non_metals_per_formula_unit": {"C6H8N2": 1}, "dimensions_of_bonding": 0, "is_polar": false, "nearest_neighbours_Å": {"N–H": 1.02, "H–C": 1.08, "C–C": 1.38, "N–Pd": 2.03, "H–Cl": 2.32}, "neighbours": {"N": "2 H at 1.02 and 1.03 Å (108° apart), 1 C at 1.45 Å and 1 Pd at 2.03 Å (C–N–Pd 110°)", "H1 and H4": "1 C at 1.08 to 1.09 Å", "H2 and H3": "1 N at 1.02 to 1.03 Å, facing 1 Cl at 2.32 to 2.43 Å (N–H···Cl 140 to 156°)", "Pd": "2 N at 2.03 Å (84° apart) and 2 Cl at 2.33 Å [PdN₂Cl₂ square, angles 84 to 94°]", "C1": "2 C at 1.38 and 1.39 Å and 1 N at 1.45 Å", "C2 and C3": "1 H at 1.08 to 1.09 Å and 2 C at 1.39 Å (C–C–C 119 to 120°)", "Cl": "1 H at 2.32 Å (bonded to another atom) and 1 Pd at 2.33 Å"}, "shortest_distances_of_other_pairs_Å": {"Pd–Pd": 3.28}, "lowest_mixture_of_other_formulas": [{"formula": "NH4Cl", "space_group": "P-43m", "share_of_atoms": 0.632, "formation_energy_eV_per_atom": -0.706, "structure_is_from": "the Materials Project"}, {"formula": "C", "share_of_atoms": 0.316}, {"formula": "Pd", "share_of_atoms": 0.053}], "energy_above_that_mixture_meV_per_atom": 206}, "measured": ["Measured at 296 K: a = 7.073 Å, b = 10.408 Å, c = 6.702 Å and β = 116.68° (Konno and Matsushita, IUCrData, 2017; COD 1545491). The relaxed volume is 3.8% smaller. In the measured cell, the relaxed fractional coordinates put every atom but H within 0.08 Å of its measured place, and every H within 0.25 Å. A measured place of H is often rough, above all where it was found with X-rays, which hardly see H and put it too near the atom that it is bonded to.", "Measured: volume 11.60 Å³/atom (296 K, diffraction)."], "notes_on_the_results": {"notes": ["DFT reaches this structure both by itself and after a learned potential has taken the relaxation's first steps. No distortion of lower symmetry was looked for, except any that an order of spins or orbitals brings, so the crystal may be unstable against one.", "The strongest bonds, judged by their lengths, form separate PdC₆N₂H₈Cl₂ groups, and the shortest contact between those is H–Cl at 2.32 Å. Between atoms other than H it is N–Cl at 3.28 Å.", "The relaxed crystal is itself among the listed phases, and the Materials Project or the COD lists a sample in its space group.", "No moments survive from a start with parallel spins.", "The band gap is indirect, from Γ to the zone-boundary point k = (0.5, 0, 0). The least direct gap lies at the zone-boundary point k = (0.5, 0, 0). Here k is in the reciprocal axes of the conventional cell.", "In our tests on crystals of molecules, so narrow a gap in r²SCAN+rVV10 was typically 25 to 40% narrower than HSE06's."]}, "run_times": {"relaxation_and_ground_state": ["The learned potential PET-MAD, first guess at the structure, which DFT may not use (38 atoms): 13 s on 4 vCPUs (AMD EPYC).", "r²SCAN+rVV10 single point, 2 runs (38 atoms, 24 k-points, spin-polarised): 11 s each on 16 vCPUs (AMD EPYC).", "r²SCAN+rVV10 relaxation, 4 runs (38 atoms): from 13 s (20 k-points, 8 steps) to 24 s (24 k-points, 11 steps) on 16 vCPUs (AMD EPYC), summing to 68 s.", "r²SCAN+rVV10 single point with band energies, 3 runs (38 atoms, 24 k-points): from 7 s (bands at 11 k-points) to 14 s (bands at 69 k-points) on 16 vCPUs (AMD EPYC), summing to 30 s.", "Together these used 33 vCPU-minutes."]}}